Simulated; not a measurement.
{"series": "On CoCl₂(10-14), one Co atom takes one Br after another", "what_changes": "their number", "about": "These values are gathered from the members' own records, and the series may have further members that aren't given here. A pair of members is compared in the methods that have both. The methods disagree on it if two put it in opposite orders, each by more than any stated margin, and it's otherwise too close to tell if one is within that margin. Signs are counted likewise. A percentage is null where the mean size is within the margin. Agreement between methods doesn't show that they're right.", "quantities": [{"quantity": "the energy to take up the last ligand from its acid, in eV", "methods_and_checks": ["A model of a step in thermal atomic layer etching. Materials and reagents are varied systematically, so this pair needn't be a known or workable etch. Each value is the energy of its equation's right side less the left, so a large positive one is a very unfavourable step. What isn't in square brackets is a gas. Each gas is the one written molecule, though some would condense or form dimers, as those of Al and Ga do strongly. Plane-wave PAW DFT, with no zero-point terms. Learned potentials proposed the structures, r²SCAN+rVV10 converged them, and any other method is a single point on those. RPBE has no dispersion term, so can put a state that dispersion binds, as it does a large adsorbed molecule, far too high. This sort missed our check against the temperatures at which chlorosilanes and TiCl₄ begin to etch fluoride powders, which tests only an order. Over 17 cases, the energy of an atom's whole removal from one flat face in r²SCAN+rVV10 put 28 of 38 like pairs (74%) in the measured order, where the mark was 75% and chance gives 50%. Those cases rest on seven slabs, and no other ligand or sort of surface was tested. With two or more ligands on the atom, one search alone can miss a far lower form. "], "members": [{"member": "1", "note": "[surface] + HBr → [Co with 1 Br] + HCl. HSE06-D3(BJ) is less sure here.", "r²SCAN+rVV10": -0.13, "HSE06-D3(BJ)": -0.16, "rev-vdW-DF2": -0.15, "RPBE": -0.06, "ωB97M-V": -0.1}, {"member": "2", "note": "[Co with 1 Br] + HBr → [Co with 2 Br] + HCl. HSE06-D3(BJ) is less sure here.", "r²SCAN+rVV10": -0.12, "HSE06-D3(BJ)": -0.17, "rev-vdW-DF2": -0.15, "RPBE": -0.09, "ωB97M-V": -0.12}], "agreement": {"margin": 0.03, "all methods but RPBE": {"on_each_member's_sign": {"agree": 2, "disagree": 0}, "on_each_pair's_order": {"agree": 0, "disagree": 0, "too_close_to_tell": 1}}, "all methods": {"on_each_member's_sign": {"agree": 2, "disagree": 0}, "on_each_pair's_order": {"agree": 0, "disagree": 0, "too_close_to_tell": 1}}, "HSE06-D3(BJ) against r²SCAN+rVV10": {"on_each_member's_sign": {"agree": 2, "disagree": 0}, "on_each_pair's_order": {"agree": 0, "disagree": 0, "too_close_to_tell": 1}, "mean_difference": -0.04, "mean_absolute_difference_as_percent_of_the_mean_size": 32.0, "mean_absolute_difference_in_changes_between_members_as_percent_of_their_mean_size": null}, "rev-vdW-DF2 against r²SCAN+rVV10": {"on_each_member's_sign": {"agree": 2, "disagree": 0}, "on_each_pair's_order": {"agree": 0, "disagree": 0, "too_close_to_tell": 1}, "mean_difference": -0.025, "mean_absolute_difference_as_percent_of_the_mean_size": 20.0, "mean_absolute_difference_in_changes_between_members_as_percent_of_their_mean_size": null}, "ωB97M-V against r²SCAN+rVV10": {"on_each_member's_sign": {"agree": 2, "disagree": 0}, "on_each_pair's_order": {"agree": 0, "disagree": 0, "too_close_to_tell": 1}, "mean_difference": 0.015, "mean_absolute_difference_as_percent_of_the_mean_size": 12.0, "mean_absolute_difference_in_changes_between_members_as_percent_of_their_mean_size": null}, "RPBE against r²SCAN+rVV10": {"on_each_member's_sign": {"agree": 2, "disagree": 0}, "on_each_pair's_order": {"agree": 0, "disagree": 0, "too_close_to_tell": 1}, "mean_difference": 0.05, "mean_absolute_difference_as_percent_of_the_mean_size": 40.0, "mean_absolute_difference_in_changes_between_members_as_percent_of_their_mean_size": null}}}, {"quantity": "the energy for the atom to leave with its ligands, in eV", "methods_and_checks": ["A model of a step in thermal atomic layer etching. Materials and reagents are varied systematically, so this pair needn't be a known or workable etch. Each value is the energy of its equation's right side less the left, so a large positive one is a very unfavourable step. What isn't in square brackets is a gas. Each gas is the one written molecule, though some would condense or form dimers, as those of Al and Ga do strongly. Plane-wave PAW DFT, with no zero-point terms. Learned potentials proposed the structures, r²SCAN+rVV10 converged them, and any other method is a single point on those. RPBE has no dispersion term, so can put a state that dispersion binds, as it does a large adsorbed molecule, far too high. This sort missed our check against the temperatures at which chlorosilanes and TiCl₄ begin to etch fluoride powders, which tests only an order. Over 17 cases, the energy of an atom's whole removal from one flat face in r²SCAN+rVV10 put 28 of 38 like pairs (74%) in the measured order, where the mark was 75% and chance gives 50%. Those cases rest on seven slabs, and no other ligand or sort of surface was tested. With two or more ligands on the atom, one search alone can miss a far lower form. "], "members": [{"member": "1", "note": "[Co with 1 Br] → [vacancy] + CoClBr. HSE06-D3(BJ) is less sure here.", "r²SCAN+rVV10": 2.84, "HSE06-D3(BJ)": 3.04, "rev-vdW-DF2": 2.14, "RPBE": 0.8, "ωB97M-V": 3.08}, {"member": "2", "note": "[Co with 2 Br] → [vacancy] + CoBr₂. HSE06-D3(BJ) is less sure here.", "r²SCAN+rVV10": 2.83, "HSE06-D3(BJ)": 3.06, "rev-vdW-DF2": 2.15, "RPBE": 0.74, "ωB97M-V": 3.07}], "agreement": {"margin": 0.03, "all methods but RPBE": {"on_each_member's_sign": {"agree": 2, "disagree": 0}, "on_each_pair's_order": {"agree": 0, "disagree": 0, "too_close_to_tell": 1}}, "all methods": {"on_each_member's_sign": {"agree": 2, "disagree": 0}, "on_each_pair's_order": {"agree": 0, "disagree": 0, "too_close_to_tell": 1}}, "HSE06-D3(BJ) against r²SCAN+rVV10": {"on_each_member's_sign": {"agree": 2, "disagree": 0}, "on_each_pair's_order": {"agree": 0, "disagree": 0, "too_close_to_tell": 1}, "mean_difference": 0.215, "mean_absolute_difference_as_percent_of_the_mean_size": 7.6, "mean_absolute_difference_in_changes_between_members_as_percent_of_their_mean_size": null}, "rev-vdW-DF2 against r²SCAN+rVV10": {"on_each_member's_sign": {"agree": 2, "disagree": 0}, "on_each_pair's_order": {"agree": 0, "disagree": 0, "too_close_to_tell": 1}, "mean_difference": -0.69, "mean_absolute_difference_as_percent_of_the_mean_size": 24.3, "mean_absolute_difference_in_changes_between_members_as_percent_of_their_mean_size": null}, "ωB97M-V against r²SCAN+rVV10": {"on_each_member's_sign": {"agree": 2, "disagree": 0}, "on_each_pair's_order": {"agree": 0, "disagree": 0, "too_close_to_tell": 1}, "mean_difference": 0.24, "mean_absolute_difference_as_percent_of_the_mean_size": 8.5, "mean_absolute_difference_in_changes_between_members_as_percent_of_their_mean_size": null}, "RPBE against r²SCAN+rVV10": {"on_each_member's_sign": {"agree": 2, "disagree": 0}, "on_each_pair's_order": {"agree": 0, "disagree": 0, "too_close_to_tell": 1}, "mean_difference": -2.06, "mean_absolute_difference_as_percent_of_the_mean_size": 72.8, "mean_absolute_difference_in_changes_between_members_as_percent_of_their_mean_size": null}}}, {"quantity": "the energy of the whole removal from this site, in eV", "methods_and_checks": ["A model of a step in thermal atomic layer etching. Materials and reagents are varied systematically, so this pair needn't be a known or workable etch. Each value is the energy of its equation's right side less the left, so a large positive one is a very unfavourable step. What isn't in square brackets is a gas. Each gas is the one written molecule, though some would condense or form dimers, as those of Al and Ga do strongly. Plane-wave PAW DFT, with no zero-point terms. Learned potentials proposed the structures, r²SCAN+rVV10 converged them, and any other method is a single point on those. RPBE has no dispersion term, so can put a state that dispersion binds, as it does a large adsorbed molecule, far too high. This sort missed our check against the temperatures at which chlorosilanes and TiCl₄ begin to etch fluoride powders, which tests only an order. Over 17 cases, the energy of an atom's whole removal from one flat face in r²SCAN+rVV10 put 28 of 38 like pairs (74%) in the measured order, where the mark was 75% and chance gives 50%. Those cases rest on seven slabs, and no other ligand or sort of surface was tested. With two or more ligands on the atom, one search alone can miss a far lower form. "], "members": [{"member": "1", "note": "[surface] + HBr → [vacancy] + CoClBr + HCl. HSE06-D3(BJ) is less sure here.", "r²SCAN+rVV10": 2.72, "HSE06-D3(BJ)": 2.88, "rev-vdW-DF2": 1.99, "RPBE": 0.74, "ωB97M-V": 2.98}, {"member": "2", "note": "[surface] + 2 HBr → [vacancy] + CoBr₂ + 2 HCl. HSE06-D3(BJ) is less sure here.", "r²SCAN+rVV10": 2.58, "HSE06-D3(BJ)": 2.73, "rev-vdW-DF2": 1.85, "RPBE": 0.59, "ωB97M-V": 2.85}], "agreement": {"margin": 0.03, "all methods but RPBE": {"on_each_member's_sign": {"agree": 2, "disagree": 0}, "on_each_pair's_order": {"agree": 1, "disagree": 0}}, "all methods": {"on_each_member's_sign": {"agree": 2, "disagree": 0}, "on_each_pair's_order": {"agree": 1, "disagree": 0}}, "HSE06-D3(BJ) against r²SCAN+rVV10": {"on_each_member's_sign": {"agree": 2, "disagree": 0}, "on_each_pair's_order": {"agree": 1, "disagree": 0}, "mean_difference": 0.155, "mean_absolute_difference_as_percent_of_the_mean_size": 5.8, "mean_absolute_difference_in_changes_between_members_as_percent_of_their_mean_size": 7.1}, "rev-vdW-DF2 against r²SCAN+rVV10": {"on_each_member's_sign": {"agree": 2, "disagree": 0}, "on_each_pair's_order": {"agree": 1, "disagree": 0}, "mean_difference": -0.73, "mean_absolute_difference_as_percent_of_the_mean_size": 27.5, "mean_absolute_difference_in_changes_between_members_as_percent_of_their_mean_size": 0.0}, "ωB97M-V against r²SCAN+rVV10": {"on_each_member's_sign": {"agree": 2, "disagree": 0}, "on_each_pair's_order": {"agree": 1, "disagree": 0}, "mean_difference": 0.265, "mean_absolute_difference_as_percent_of_the_mean_size": 10.0, "mean_absolute_difference_in_changes_between_members_as_percent_of_their_mean_size": 7.1}, "RPBE against r²SCAN+rVV10": {"on_each_member's_sign": {"agree": 2, "disagree": 0}, "on_each_pair's_order": {"agree": 1, "disagree": 0}, "mean_difference": -1.99, "mean_absolute_difference_as_percent_of_the_mean_size": 74.9, "mean_absolute_difference_in_changes_between_members_as_percent_of_their_mean_size": 7.1}}}, {"quantity": "the energy of the whole removal from the bulk crystal, in eV", "methods_and_checks": ["A model of a step in thermal atomic layer etching. Materials and reagents are varied systematically, so this pair needn't be a known or workable etch. Each value is the energy of its equation's right side less the left, so a large positive one is a very unfavourable step. What isn't in square brackets is a gas. Each gas is the one written molecule, though some would condense or form dimers, as those of Al and Ga do strongly. Plane-wave PAW DFT, with no zero-point terms. Learned potentials proposed the structures, r²SCAN+rVV10 converged them, and any other method is a single point on those. RPBE has no dispersion term, so can put a state that dispersion binds, as it does a large adsorbed molecule, far too high. This sort missed our check against the temperatures at which chlorosilanes and TiCl₄ begin to etch fluoride powders, which tests only an order. Over 17 cases, the energy of an atom's whole removal from one flat face in r²SCAN+rVV10 put 28 of 38 like pairs (74%) in the measured order, where the mark was 75% and chance gives 50%. Those cases rest on seven slabs, and no other ligand or sort of surface was tested. With two or more ligands on the atom, one search alone can miss a far lower form. "], "members": [{"member": "1", "note": "[Co's share of the crystal] + HBr → CoClBr + HCl.", "r²SCAN+rVV10": 2.17, "HSE06-D3(BJ)": 2.21, "rev-vdW-DF2": 1.76, "RPBE": 0.63, "ωB97M-V": 2.25}, {"member": "2", "note": "[Co's share of the crystal] + 2 HBr → CoBr₂ + 2 HCl.", "r²SCAN+rVV10": 2.03, "HSE06-D3(BJ)": 2.06, "rev-vdW-DF2": 1.62, "RPBE": 0.48, "ωB97M-V": 2.12}], "agreement": {"margin": 0.03, "all methods but RPBE": {"on_each_member's_sign": {"agree": 2, "disagree": 0}, "on_each_pair's_order": {"agree": 1, "disagree": 0}}, "all methods": {"on_each_member's_sign": {"agree": 2, "disagree": 0}, "on_each_pair's_order": {"agree": 1, "disagree": 0}}, "HSE06-D3(BJ) against r²SCAN+rVV10": {"on_each_member's_sign": {"agree": 2, "disagree": 0}, "on_each_pair's_order": {"agree": 1, "disagree": 0}, "mean_difference": 0.035, "mean_absolute_difference_as_percent_of_the_mean_size": 1.7, "mean_absolute_difference_in_changes_between_members_as_percent_of_their_mean_size": 7.1}, "rev-vdW-DF2 against r²SCAN+rVV10": {"on_each_member's_sign": {"agree": 2, "disagree": 0}, "on_each_pair's_order": {"agree": 1, "disagree": 0}, "mean_difference": -0.41, "mean_absolute_difference_as_percent_of_the_mean_size": 19.5, "mean_absolute_difference_in_changes_between_members_as_percent_of_their_mean_size": 0.0}, "ωB97M-V against r²SCAN+rVV10": {"on_each_member's_sign": {"agree": 2, "disagree": 0}, "on_each_pair's_order": {"agree": 1, "disagree": 0}, "mean_difference": 0.085, "mean_absolute_difference_as_percent_of_the_mean_size": 4.0, "mean_absolute_difference_in_changes_between_members_as_percent_of_their_mean_size": 7.1}, "RPBE against r²SCAN+rVV10": {"on_each_member's_sign": {"agree": 2, "disagree": 0}, "on_each_pair's_order": {"agree": 1, "disagree": 0}, "mean_difference": -1.54, "mean_absolute_difference_as_percent_of_the_mean_size": 73.6, "mean_absolute_difference_in_changes_between_members_as_percent_of_their_mean_size": 7.1}}}]}